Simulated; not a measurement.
{"formula": "Ba2Sr", "space_group": "P-3m1", "property": "Bader charges", "method": {"name": "r²SCAN, with Bader's analysis of the density", "program": "our DFT code", "known_error": "In our tests on over 100 crystals, our DFT code's and VASP's mean charges of an element differed by 0.01 e in the median, and by about 0.3 e at most, in perchlorates, where our DFT code's match a calculation with all the electrons."}, "notes": ["A Bader charge is not an oxidation state: in a salt it's usually smaller, and in an alloy it also counts how the atoms share the space.", "Our own script averages the atoms' charges, and gives any maximum of the density on a bond between two like atoms of a non-metal or metalloid to those atoms.", "Electrons between the atoms, as in an electride, count as an atom's unless the density has a maximum there."], "caution": "The crystal's structure or ground state is in some doubt; see the notes after the results.", "values": {"mean_charges_e": {"Ba": 0.17, "Sr": -0.33}, "mean_basin_volumes_Å3": {"Ba": 60.1, "Sr": 68.4}}, "structure": {"cell": {"a": 7.115, "c": 4.305}, "sites": [["Ba", "2d", "1/3", "2/3", 0.337], ["Sr", "1a", 0, 0, 0]], "relaxed_in": "r²SCAN", "starting_structure": "a calculated one from the Alexandria database"}, "ground_state": {"method": "r²SCAN", "program": "our DFT code", "energy_above_hull_meV_per_atom": 3, "magnetic_order": "antiferromagnetic"}, "notes_on_the_results": {"notes": ["The remaining notes are on the crystal's structure and ground state.", "DFT often gives a metal weak moments that the real one lacks, so this one's may not be real.", "In its magnetic order, a distortion strains the crystal by up to 1.4% and shifts atoms by up to 0.02 Å, which is averaged out in the structure that is given."]}, "run_times": {"this_property": ["Our DFT code, r²SCAN single point with Bader charges, 2 runs (6 atoms, 240 k-points, spin-polarised): 83 s to 2.9 min each on 16 vCPUs (AMD EPYC)."]}}